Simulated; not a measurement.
{"formula": "Rb4AuSb", "space_group": "C2/c", "property": "orbital make-up of the electronic states", "method": {"name": "r²SCAN, with Löwdin's projections of the states", "program": "our DFT code", "known_error": "In our tests on 61 crystals, our DFT code and VASP agreed within 0.05 eV on a centre and 1 point on a share nine times in ten, but another choice of orbitals often changes a share by 10 to 60% of itself, and typically moves a centre by 0.1 eV, or by 0.3 for an early metal's d and 0.7 for a metal's p."}, "notes": ["Our DFT code projects the states on free atoms' orbitals, made orthogonal by Löwdin's method, and our own script averages over energy, so counts and shares are approximate.", "A shell's centre is the mean energy of the middle 80% of its filled states, over all its element's atoms, and its marks are the means around their 10% and 90% points. Its count includes its share of the bonds, so a formally empty shell has one too.", "Energies are from the valence-band top, and states are counted down to −12 eV, or −17 for Rb 4p, Sb 5s and Sb 5p. A shell may have gaps between its marks, so its centre is a mean and needn't be a level. Weight in a distant band can pull a mark far out, and the centre too.", "The shares of the highest filled and the lowest empty state are means over any states that are degenerate with them. Those within 0.3 eV can differ, since a flatter band nearby can outweigh that state.", "These states are calculated without spin–orbit coupling, which would split Au 5d, Rb 4p and Sb 5p.", "The remaining notes are on the crystal's structure and ground state.", "In an intermetallic compound, boride, carbide or silicide of a transition metal, the gap in r²SCAN can be too wide as well as too narrow."], "caution": "Some of these results are doubtful; see the notes after them.", "values": {"filled_shells": {"Rb 4p": {"electrons_per_atom": 6.0, "centre_eV": -12.37, "lower_mark_eV": -12.6, "upper_mark_eV": -12.2}, "Au 5d": {"electrons_per_atom": 9.9, "centre_eV": -3.48, "lower_mark_eV": -3.7, "upper_mark_eV": -3.1}, "Sb 5s": {"electrons_per_atom": 1.8, "centre_eV": -7.28, "lower_mark_eV": -7.4, "upper_mark_eV": -7.2}, "Sb 5p": {"electrons_per_atom": 4.7, "centre_eV": -0.37, "lower_mark_eV": -0.7, "upper_mark_eV": -0.1}}, "shares_within_0.3_eV_of_the_valence_band_top_percent": {"Sb 5p": 88, "the rest": 12}, "shares_within_0.3_eV_of_the_conduction_band_bottom_percent": {"Sb 5p": 23, "Sb 5s": 5, "the rest": 71}, "shares_of_the_highest_filled_state_percent": {"Sb 5p": 94, "the rest": 6}, "shares_of_the_lowest_empty_state_percent": {"Sb 5p": 16, "Sb 5s": 6, "the rest": 78}}, "structure": {"cell": {"a": 10.336, "b": 16.279, "c": 6.735, "beta": 109.66}, "sites": [["Rb", "8f", 0.1239, 0.1741, 0.0732], ["Rb", "8f", 0.1873, 0.4344, 0.3409], ["Au", "4e", 0, -0.0015, 0.25], ["Sb", "4e", 0, 0.6403, 0.25]], "relaxed_in": "r²SCAN", "starting_structure": "a calculated one from the Alexandria database"}, "ground_state": {"method": "r²SCAN", "program": "our DFT code", "energy_above_hull_meV_per_atom": 30, "magnetic_order": "none"}, "notes_on_the_results": {"notes": ["The highest energy at which Rb 4p holds most of the states is −12.13 eV, and the next band begins 4.70 eV above that.", "The rest of the states lies in shells that aren't named, such as most elements' outer s, or in no orbital, as between the atoms. At the conduction-band bottom it is so large that the named shells are a poor description. Most metals' empty p shells aren't projected on, so their neighbours' counts and shares take in part of that weight.", "The remaining notes are on the crystal's structure and ground state.", "The crystal's relaxation moved far from the starting structure."]}, "run_times": {"this_property": ["Our DFT code, r²SCAN single point with density of states (12 atoms, 80 k-points, 441-point k-mesh for the density of states): 71 s on 16 vCPUs (Intel Xeon)."]}}